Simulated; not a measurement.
{"formula": "Pt2PdSn", "space_group": "P4/mmm", "property": "surface energy and work function", "of": {"face": "(0 0 1)", "terminations": ["PdSn, with 2 Pt at 2.01 Å beneath it as cut", "2 Pt, with PdSn at 2.01 Å beneath it as cut"]}, "method": {"name": "r²SCAN on a slab", "program": "dft", "known_error": "In our r²SCAN tests, work functions were 0.2 eV too low on average and up to 0.7 (37 faces of 16 crystals), and five elements' mean surface energies within 21% of measurement; compounds' are untested."}, "notes": ["The surface stress is rough: in our test on one face of a metal, it went from 0.8 to 1.9 N/m with the mesh and the thickness.", "The cut breaks 24.8 Pt–Pd (2.84 Å) and 24.8 Pt–Sn (2.84 Å) bonds per nm², for the two new faces together.", "The slab's two sides differ, so its energy and stress are their means, and any pair of numbers is in the order of the terminations.", "The slab is bare and stoichiometric. A learned potential (PET-OMat) chose its cut and starting positions, from which r²SCAN relaxed it, with its middle held. A reconstruction may have been missed, and no other thickness was tried.", "The values leave out spin–orbit coupling."], "structure": {"cell": {"a": 4.014, "c": 4.016}, "sites": [["Pt", "2e", 0, 0.5, 0.5], ["Pd", "1a", 0, 0, 0], ["Sn", "1c", 0.5, 0.5, 0]], "relaxed_in": "r²SCAN", "starting_structure": "a calculated one from the Alexandria database", "slab": {"atoms": 16, "thickness_A": 16.1, "surface_cell": {"a": 4.01, "b": 4.01, "gamma": 90.0}}}, "values": {"mean_surface_energy_J_per_m2": 1.77, "work_function_eV": [4.23, 5.52], "mean_tensile_surface_stress_averaged_over_directions_N_per_m": 1.8, "outer_atoms_move_out_from_slab_middle_A": [{"Pd": -0.03, "Sn": -0.02}, {"Pt": -0.1}]}, "ground_state": {"method": "r²SCAN", "program": "dft", "energy_above_hull_meV_per_atom": 0, "magnetic_order": "none"}, "notes_on_the_results": {"notes": ["Another cut of this face gives 1.6 J/m²."]}, "run_times": {"this_property": ["The learned potential PET-OMat, first guess at the structure, which DFT may not use (4 atoms): 9 s on 4 vCPUs (Intel Xeon).", "The learned potential PET-OMat, screening and relaxations of candidate slabs, 3 runs (at most 112 atoms): from 27 s (1 face) to 82 s (13 faces) on 16 vCPUs, summing to 2.4 min.", "r²SCAN relaxation in a fixed cell, 5 runs (cell with vacuum): from 20 s (32 atoms, 49 k-points, 4 steps) to 99 s (32 atoms, 49 k-points, 6 steps) on 16 vCPUs, summing to 3.7 min.", "r²SCAN single point, 5 runs: from 7 s (8 atoms, 1,700 k-points) to 73 s (32 atoms, 100 k-points, cell with vacuum) on 16 vCPUs, summing to 4.2 min.", "r²SCAN single point, 5 runs: from 18 s (4 atoms, 3,332 k-points) to 83 s (16 atoms, 196 k-points, cell with vacuum) on 4 vCPUs (Intel Xeon), summing to 3.5 min.", "Together these used 3.0 vCPU-hours.", "These runs were for 5 cuts of its faces together."]}}